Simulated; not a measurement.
{"formula": "K2PtO3", "space_group": "P6_3/mcm", "property": "band gap", "method": {"name": "HSE06, without phonons or spin–orbit coupling, but for the values that name the coupling", "program": "dft", "known_error": "We have no test on such crystals, and in our tests on nine compounds of Pd, Pt or Ir without moments, none an oxide, fluoride or chloride, HSE06 missed the measured gap by 0.3 eV on average, either way."}, "notes": ["If this gap lies between the filled and the empty d levels of Pt, excitations within that shell can absorb light far below it.", "The change that spin–orbit coupling makes to the gap is from HSE06 made self-consistent with it."], "values": {"band_gap_eV": 3.71, "gap_type": "indirect", "valence_top_at": "M", "conduction_bottom_at": "L", "least_direct_gap_eV": 3.77, "least_direct_gap_at": "M", "band_gap_with_spin_orbit_eV": 3.52, "least_direct_gap_with_spin_orbit_eV": 3.56}, "structure": {"cell": {"a": 5.937, "c": 5.794}, "sites": [["K", "4d", "1/3", "2/3", 0], ["Pt", "2b", 0, 0, 0], ["O", "6g", 0.2462, 0, 0.25]], "relaxed_in": "r²SCAN", "starting_structure": "a guess, made by putting other elements into another crystal's structure, and relaxing or resizing it with learned potentials"}, "ground_state": {"method": "r²SCAN", "program": "dft", "energy_above_hull_meV_per_atom": 0, "band_gap_eV": 2.34, "band_gap_with_spin_orbit_eV": 2.14, "magnetic_order": "none"}, "run_times": {"this_property": ["HSE06 single point with band energies, 2 runs (12 atoms): 20 s (3×3×3 k-mesh, bands at 3 k-points) and 47 s (4×4×4 k-mesh, bands at 4 k-points) on 16 vCPUs (Intel Xeon).", "HSE06+SOC single point with band energies (12 atoms, 3×3×3 k-mesh, bands at 3 k-points): 89 s on 16 vCPUs (Intel Xeon).", "Together these used 42 vCPU-minutes."]}}